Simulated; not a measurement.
{"formula": "Eu(NO3)(OH)2", "space_group": "P2_1", "property": "effective masses", "method": {"name": "r²SCAN+rVV10 without spin–orbit coupling or phonons, as the bare bands' conductivity masses, averaged over each edge's carriers at 300 K", "program": "The DFT code and BoltzTraP2 26.3.1"}, "notes": ["The layers lie in the ab plane.", "A carrier's mass is the harmonic mean over directions.", "The distance to the next band is the least at one k-point, among the states within 0.1 eV of the edge.", "Spin–orbit coupling on its heavy atoms can change the masses markedly.", "The moments are held in their order, which a real crystal may have lost at 300 K. Another order, even of nearly the same energy, can halve or double a heavy mass.", "Values are capped at 50 mₑ. A heavier mass is only rough, and the interpolation's noise can make it far too light.", "The remaining notes are on the crystal's structure and ground state.", "r²SCAN puts Eu's filled 4f levels too high, which narrows the gap of a compound of divalent Eu or closes it, and its volume can be 5% too small. It also binds trivalent Eu too weakly, by about 0.6 eV for each Eu atom beyond its usual error, in our test against measurement.", "Beside the open 4f shell of trivalent Ce, Eu or Yb, the gap in r²SCAN+rVV10 usually opens at the 4f levels, and was 4 to 8 times too narrow in our tests on five oxides.", "r²SCAN+rVV10 can choose the wrong magnetic order, or give one to a crystal that really has none."], "caution": "Some of these results are doubtful; see the notes after them.", "values": {"electron_mass_mₑ": "over 50", "electron_masses_by_direction_mₑ": {"along b": 31, "along c": "over 50", "normal to the bc plane": "over 50"}, "electron_mass_within_layers_mₑ": "over 50", "electron_density_of_states_mass_mₑ": 29, "effective_density_of_conduction_states_at_300_K_per_cm3": 4e+21, "distance_to_the_next_conduction_band_of_its_spin_eV": 0.0, "hole_mass_mₑ": 38, "hole_masses_by_direction_mₑ": {"along b": 23, "at 7° from c": 39, "at 7° from the normal to the bc plane": "over 50"}, "hole_mass_within_layers_mₑ": 37, "hole_density_of_states_mass_mₑ": 20, "effective_density_of_valence_states_at_300_K_per_cm3": 2.3e+21, "distance_to_the_next_valence_band_of_its_spin_eV": 0.0}, "structure": {"cell": {"a": 6.224, "b": 3.759, "c": 7.63, "beta": 97.96}, "sites": [["Eu", "2a", 0.2318, 0, 0.4044], ["N", "2a", 0.2818, 0.3843, 0.0643], ["H", "2a", 0.1048, -0.0038, 0.7684], ["H", "2a", 0.3352, 0.4786, 0.6888], ["O", "2a", 0.028, 0.0041, 0.6488], ["O", "2a", 0.1576, 0.1222, 0.0679], ["O", "2a", 0.3161, 0.5226, 0.9261], ["O", "2a", 0.3736, 0.5013, 0.213], ["O", "2a", 0.3748, 0.4939, 0.5706]], "relaxed_in": "r²SCAN+rVV10", "starting_structure": "a guess, made by putting other elements into another crystal's structure, and relaxing or resizing it with learned potentials"}, "ground_state": {"method": "r²SCAN+rVV10", "program": "dft", "energy_above_hull_meV_per_atom": 0, "magnetic_order": "antiferromagnetic", "kind_of_order_is_decided_in_this_method": false}, "notes_on_the_results": {"notes": ["Electrons: 30.6 mₑ along b, over 1600 along c and over 1600 normal to the bc plane, with a harmonic mean of 90. Within the layers the mass runs from 30.6 mₑ along b to over 1600 along a, with a harmonic mean of 61, or 37.9 with the heavier counted as 50. Their density-of-states mass, with all bands and valleys, is 29.5 mₑ. At the edge's own wavevector, the next band of its spin lies 0.19 eV higher. Among the states within 0.1 eV of the edge, that vertical distance falls to zero.", "Holes: 23.4 mₑ along b, 39.4 at 7° from c and 100 at 7° from the normal to the bc plane, with a harmonic mean of 38.4. Within the layers the mass runs from 23.4 mₑ along b to 91 along a, with a harmonic mean of 37.3, or 31.9 with the heavier counted as 50. Their density-of-states mass, with all bands and valleys, is 20.1 mₑ. At the edge's own wavevector, the next band of its spin lies 0.10 eV lower. Among the states within 0.1 eV of the edge, that vertical distance falls to zero.", "The gap of these bands, 0.63 eV, is well under HSE06's, 3.56, so their edges may be other states than the real ones, or have other shapes.", "The magnetic cell is twice as large as the crystal's primitive cell. That folds the bands, so the next band can be the same one, brought from another wavevector.", "The remaining notes are on the crystal's structure and ground state.", "Its Eu has a moment of about 6 μB, which marks it as trivalent, or nearly so. The real trivalent ion has no moment in its ground state, since its orbital moment, which is left out here, cancels its spin. r²SCAN+rVV10 also puts its one empty majority-spin 4f level at or just above the Fermi level, which closes any real gap or makes it far too narrow.", "The magnetic order is undecided, since the lowest states are too close to rank with confidence.", "The gap depends on the order: in r²SCAN+rVV10 and on the same k-points, another state, with a net moment of 6.0 μB per formula unit, has a gap that is 0.11 eV narrower."], "on_the_method": {"known_error": "We have no test on magnets or on bands as narrow as its electrons' and holes', whose masses depend strongly on the functional, and whose real carriers often hop as small polarons."}}, "run_times": {"this_property": ["r²SCAN+rVV10 single point with band energies, 6 runs (36 atoms, 112 k-points, spin-polarised): from 50 s (bands at 50 k-points) to 3.0 min (bands at 320 k-points) on 16 vCPUs, summing to 11 min.", "BoltzTraP2, band interpolation and Boltzmann transport (36 atoms, 20 bands, 275 irreducible k-points): 8 s on 4 vCPUs (AMD EPYC).", "Together these used 3.0 vCPU-hours."]}}